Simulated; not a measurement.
{"formula": "SrTiO3", "space_group": "Pm-3m", "property": "a dopant's or impurity's charge states, levels and formation energy", "of": {"defect": "interstitial Ag"}, "series": ["Guests between the atoms in SrTiO3 (Pm-3m)", "Ag between the atoms in different crystals"], "results": {"r²SCAN": {"method": {"name": "r²SCAN supercell at one k-point, searched from several starting structures in PBEsol, corrected for its size, and set against HSE06's band edges, with the energies of the states that are stable or nearly so from a larger supercell of 130 atoms", "program": "VASP 6.6.1 for the supercells and the alignment of the band edges, and our DFT code for the host's permittivities, gap in HSE06 and competing phases, with our own scripts for the search, the relaxations and the size correction", "known_error": "As it's run here, against 10 measured levels of interstitials (all in Si or Ge), this method was 0.08 eV off on average, or 7% of the gap (18% at worst), where guessing mid-gap is 27% off. Any that it didn't find in the gap (2) count as at its edge. That passed our mark. As it's run here, against 33 measured levels of 4d and 5d metals on a site (21 in Si or Ge), this method was 0.18 eV off on average, or 14% of the gap (35% at worst), and mostly too high, where guessing mid-gap is 26% off. Any that it didn't find in the gap (5) count as at its edge. That passed our mark. The tests of the method as it's run here weren't blind: the calculation, and our rules for which values count, were refined after results on those cases had been seen, though nothing was fitted to them. Formation energies were checked only for 8 interstitial 3d metals in Si, and were 0.43 eV (16%) from measured ones on average, and mostly too low.", "formation_energies": "They are VASP's, all lowered by 0.17 eV, which is our DFT code's difference from it on single points at a charge of +2, each with its own elements. That is because VASP's PAW files here are lighter."}, "values": {"host_band_gap_in_HSE06_eV": 3.33, "stable_charges": [3, 2, 1, 0], "further_charges_may_be_stable": true, "transition_levels": [{"charges": "+3/+2", "above_valence_band_eV": 1.34, "below_conduction_band_eV": 1.99}, {"charges": "+2/+1", "above_valence_band_eV": 1.7, "below_conduction_band_eV": 1.63}, {"charges": "+1/0", "above_valence_band_eV": null, "below_conduction_band_eV": null}], "formation_energy_with_fermi_level_at_valence_band_top_eV": {"+3": 0.13, "+2": 1.48, "+1": 3.17, "0": null}, "formation_energy_with_fermi_level_in_mid_gap_eV": 4.81, "growth_for_these_energies": {"favours_the_defect": "most", "chemical_potentials_from_elements_at_0_K_eV": {"Ag": 0.0}, "in_equilibrium_with": ["elemental Ag"]}, "unpaired_electrons": {"+3": 0, "+2": 1, "+1": 0}, "capture_of_a_carrier": {"charge_before": 1, "captures": "hole", "zero_phonon_line_eV": 1.7, "relaxation_energy_eV": 0.86, "mean_phonon_energy_meV": null, "huang_rhys_factor": null, "classical_barrier_to_nonradiative_capture_eV": 0.2, "emission_peak_if_radiative_eV": 0.84, "emission_width_at_300_K_eV": null}}, "bader_charges": {"method": "Bader's partition of r²SCAN's density in our DFT code, on VASP's structures and spins, in units of e. They are usually much smaller than formal charges.", "by_the_cell's_charge": {"+3": {"guest": 1.06, "nearest_neighbours": [{"element": "O", "count": 4, "mean_charge": -1.14, "in_the_perfect_crystal": -1.32}]}, "+2": {"guest": 0.8, "nearest_neighbours": [{"element": "Sr", "count": 1, "mean_charge": 1.55, "in_the_perfect_crystal": 1.63}, {"element": "O", "count": 4, "mean_charge": -1.21, "in_the_perfect_crystal": -1.32}]}, "+1": {"guest": 0.53, "nearest_neighbours": [{"element": "Sr", "count": 2, "mean_charge": 1.54, "in_the_perfect_crystal": 1.63}, {"element": "O", "count": 4, "mean_charge": -1.27, "in_the_perfect_crystal": -1.32}]}}}, "second_code": {"method": "Our DFT code repeated the stable states in r²SCAN as single points on VASP's structures and spins, with its own PAW files and its own energies of the elements. It then searched each for a lower electronic state, with the spin free and the atoms held. The structures, the band edges, any change in a larger supercell and any hydrogen-like estimate are taken from the first calculation, so those aren't checked.", "levels_above_valence_band": {"(+3/+2)": {"VASP_eV": 1.34, "dft_eV": 1.39, "difference_as_percent_of_the_gap": 1.5}, "(+2/+1)": {"VASP_eV": 1.7, "dft_eV": 1.72, "difference_as_percent_of_the_gap": 0.6}}, "formation_energy_from_the_elements_in_mid_gap": {"VASP_eV": 4.98, "dft_eV": 4.81, "difference_as_percent": -3.5}, "search_by_charge": {"+3": "It found no state more than 0.05 eV lower.", "+2": "It found no state more than 0.05 eV lower.", "+1": "It found no state more than 0.05 eV lower."}}, "g0w0": {"method": "Our DFT code ran G₀W₀ from r²SCAN, without spin–orbit coupling, on the host's own cell, with a k-mesh of 4×4×4, and on the defect's closed shells, with the supercell's 60 sites and one k-point. A closed shell's quasiparticle gives the level with the atoms held, and our own code corrects that for the cell's size, taking its charge as a point. VASP's energy of the relaxation that follows is added where an electron leaves, and subtracted where one arrives. A level that takes several electrons at once is the mean of its steps. These levels weren't converged in the cell's size or checked against measurements, and a d or f level can depend strongly on the functional from which G₀W₀ starts.", "host's_gap_eV": 3.41, "levels": {"(+3/+2)": {"r²SCAN's_level_as_percent_of_HSE06's_gap": 40, "G₀W₀'s_level_above_its_valence_band_eV": 0.98, "as_percent_of_its_gap": 29, "steps": [{"from_charge": 3, "to_charge": 2, "G₀W₀'s_level_with_the_atoms_held_eV": 2.13, "r²SCAN's_relaxation_energy_eV": 1.15, "change_in_a_larger_supercell_eV": -0.01}]}, "(+2/+1)": {"r²SCAN's_level_as_percent_of_HSE06's_gap": 51, "G₀W₀'s_level_above_its_valence_band_eV": 1.38, "as_percent_of_its_gap": 41, "steps": [{"from_charge": 1, "to_charge": 2, "G₀W₀'s_level_with_the_atoms_held_eV": 0.55, "r²SCAN's_relaxation_energy_eV": 0.86, "change_in_a_larger_supercell_eV": -0.03}]}}}}, "HSE06": {"method": {"name": "HSE06 supercell at one k-point, with the atoms relaxed from where r²SCAN left them after a search in PBEsol, and corrected for its size, with r²SCAN's changes of energy in a larger supercell of 130 atoms", "program": "Our DFT code, after the semilocal runs in VASP 6.6.1, with our own scripts for the search, the relaxations and the size correction", "known_error": "As it's run here, against 9 measured levels of interstitials (all in Si or Ge), this method was 0.13 eV off on average, or 12% of the gap (28% at worst), where guessing mid-gap is 26% off. Any that it didn't find in the gap (2) count as at its edge. That missed our pass mark, since it lacked over a fifth of the levels. It gave no value for 1 more. As it's run here, against 33 measured levels of 4d and 5d metals on a site (21 in Si or Ge), this method was 0.12 eV off on average, or 10% of the gap (32% at worst), and mostly too high, where guessing mid-gap is 26% off. Any that it didn't find in the gap (6) count as at its edge. That passed our mark. The tests of the method as it's run here weren't blind: the calculation, and our rules for which values count, were refined after results on those cases had been seen, though nothing was fitted to them."}, "values": {"host_band_gap_eV": 3.33, "stable_charges": [3, 2, 1, 0], "further_charges_may_be_stable": true, "transition_levels": [{"charges": "+3/+2", "above_valence_band_eV": 1.27, "below_conduction_band_eV": 2.06}, {"charges": "+2/+1", "above_valence_band_eV": 1.63, "below_conduction_band_eV": 1.7}, {"charges": "+1/0", "above_valence_band_eV": null, "below_conduction_band_eV": null}], "capture_of_a_carrier": {"charge_before": 2, "captures": "electron", "zero_phonon_line_eV": 1.7, "relaxation_energy_eV": 1.28, "mean_phonon_energy_meV": 72, "huang_rhys_factor": 17.7, "classical_barrier_to_nonradiative_capture_eV": 0.03, "emission_peak_if_radiative_eV": null, "emission_width_at_300_K_eV": null}}}, "DD-RSH-CAM": {"method": {"name": "DD-RSH-CAM supercell at one k-point, with the atoms relaxed from where r²SCAN left them after a search in PBEsol, and corrected for its size, with r²SCAN's changes of energy in a larger supercell of 130 atoms", "program": "Our DFT code, after the semilocal runs in VASP 6.6.1, with our own scripts for the search, the relaxations and the size correction", "known_error": "As it's run here, against 9 measured levels of interstitials (all in Si or Ge), this method was 0.23 eV off on average, or 20% of the gap (54% at worst), and mostly too high, where guessing mid-gap is 26% off. Any that it didn't find in the gap (2) count as at its edge. That missed our pass mark, since it lacked over a fifth of the levels. It gave no value for 1 more. As it's run here, against 31 measured levels of 4d and 5d metals on a site (21 in Si or Ge), this method was 0.17 eV off on average, or 13% of the gap (32% at worst), and mostly too high, where guessing mid-gap is 25% off. Any that it didn't find in the gap (6) count as at its edge. That passed our mark. It gave no value for 2 more. The tests of the method as it's run here weren't blind: the calculation, and our rules for which values count, were refined after results on those cases had been seen, though nothing was fitted to them."}, "values": {"host_band_gap_eV": 4.27, "stable_charges": [3, 2, 1, 0], "further_charges_may_be_stable": true, "transition_levels": [{"charges": "+3/+2", "above_valence_band_eV": 1.46, "below_conduction_band_eV": 2.81}, {"charges": "+2/+1", "above_valence_band_eV": 2.11, "below_conduction_band_eV": 2.16}, {"charges": "+1/0", "above_valence_band_eV": null, "below_conduction_band_eV": null}], "capture_of_a_carrier": {"charge_before": 2, "captures": "electron", "zero_phonon_line_eV": 2.16, "relaxation_energy_eV": 1.33, "mean_phonon_energy_meV": 75, "huang_rhys_factor": 17.8, "classical_barrier_to_nonradiative_capture_eV": 0.13, "emission_peak_if_radiative_eV": 0.83, "emission_width_at_300_K_eV": 0.79}}}}, "agreement": "The functionals r²SCAN, HSE06 and DD-RSH-CAM agree that this defect can turn positive (a donor level), and that it is stable at a charge of +3, +2, +1 and 0. A level counts here however deep it is, and needn't dope the crystal. Further charges may be stable in each. Of the levels that can be compared, (+3/+2) differs most: r²SCAN, HSE06 and DD-RSH-CAM put it 40%, 38% and 34% of the way up their gaps, and differ by 6% of the gap. Levels that aren't settled in r²SCAN, HSE06 and DD-RSH-CAM are left out of this comparison, and may differ more. These results aren't independent: the hybrids start from r²SCAN's structures and spins, or from each other's, and try no other charge, and r²SCAN takes HSE06's band edges.", "formation_energy_from_the_elements_in_mid_gap": {"about": "The guest comes from its element at 0 K, and any atom that it replaces returns to its own, so no compound limits their chemical potentials. The Fermi level is in the middle of HSE06's gap, and each method has its own lowest charge there. The elements have r²SCAN's structures and magnetic orders in each method, but for weak moments and moves worth under 0.05 eV, and any change that r²SCAN found in a larger supercell is added in each. Unless it's noted otherwise, the r²SCAN and rev-vdW-DF2 values are VASP's, shifted by our DFT code's difference from it on single points in r²SCAN. The HSE06 value comes from the same code and supercells as its levels, with no dispersion forces. The rev-vdW-DF2 value comes from single points in VASP on r²SCAN's structures and spins, at each charge within 0.5 eV of the lowest in r²SCAN. HSE06's and rev-vdW-DF2's formation energies haven't been checked against measurements. The charge in mid-gap is +2 in r²SCAN, +1 in HSE06, +1 in rev-vdW-DF2.", "r²SCAN": {"program": "VASP, shifted towards our DFT code", "charge": 2, "energy_eV": 4.81}, "HSE06": {"program": "our DFT code", "charge": 1, "energy_eV": 4.87, "by_charge_with_fermi_level_at_valence_band_top_eV": {"+3": 0.3, "+2": 1.57, "+1": 3.2}}, "rev-vdW-DF2": {"program": "VASP, shifted towards our DFT code", "charge": 1, "energy_eV": 4.74}, "agreement": {"on_the_sign": "they agree", "spread_eV": 0.13, "spread_as_percent_of_the_mean_size": 3}}, "explaining_quantities": {"about": "These are for the first supercell, and the charges that came out stable, except those whose energy is only an estimate. Each functional relaxes from the last one's structure, and stops once it's predicted to gain under 8 meV more (16 in r²SCAN, after its first step), so distances may be a few hundredths of an Å off its own minimum, or still the last one's. One k-point can split bonds that should be equal, by as much as 6% for a soft centre in a narrow gap, and so a splitting of that size doesn't show a real distortion. A guest's move off its site may be false too. Orbitals are Kohn–Sham ones at the supercell's one k-point, which misses the band edges, and count from that functional's own valence-band top with no correction for the cell's charge, so they aren't transition levels. The nearest atoms needn't all be bonded.", "host_band_edges_on_r²SCAN's_structure_with_the_mean_potentials_aligned": {"r²SCAN": {"valence_band_top_eV": 0.0, "conduction_band_bottom_eV": 2.24}, "HSE06": {"valence_band_top_eV": -0.7, "conduction_band_bottom_eV": 2.63}}, "r²SCAN": {"moments_and_shares": "within VASP's atomic spheres", "by_charge": {"+3": {"nearest_atoms_Å": {"O": [1.97, 1.98, 1.97, 1.98]}, "largest_move_of_a_host_atom_Å": 0.61, "the_cell's_moment_μB": 0, "highest_filled_orbital": {"eV": -0.27, "percent_on_the_guest": 0}, "lowest_empty_orbital": {"eV": 1.07, "percent_on_the_guest": 40}}, "+2": {"nearest_atoms_Å": {"O": [2.09, 2.09, 2.09, 2.09], "Sr": [2.55, 2.56]}, "largest_move_of_a_host_atom_Å": 0.6, "the_cell's_moment_μB": 1, "moment_on_the_guest_μB": 0.34, "highest_filled_orbital": {"eV": 0.45, "percent_on_the_guest": 36}, "lowest_empty_orbital": {"eV": 1.39, "percent_on_the_guest": 42}}, "+1": {"nearest_atoms_Å": {"O": [2.19, 2.21, 2.22, 2.22], "Sr": [2.55, 2.55]}, "largest_move_of_a_host_atom_Å": 0.6, "the_cell's_moment_μB": 0, "highest_filled_orbital": {"eV": 0.82, "percent_on_the_guest": 41}, "lowest_empty_orbital": {"eV": 2.7, "percent_on_the_guest": 1}}}}, "HSE06": {"moments_and_shares": "Hirshfeld's and Voronoi's, in our DFT code", "by_charge": {"+3": {"nearest_atoms_Å": {"O": [1.96, 1.96, 1.96, 1.96]}, "largest_move_of_a_host_atom_Å": 0.65, "the_cell's_moment_μB": 0, "highest_filled_orbital": {"eV": -0.26, "percent_on_the_guest": 0}, "lowest_empty_orbital": {"eV": 2.39, "percent_on_the_guest": 36}}, "+2": {"nearest_atoms_Å": {"O": [2.08, 2.08, 2.08, 2.08], "Sr": [2.59, 2.59]}, "largest_move_of_a_host_atom_Å": 0.64, "the_cell's_moment_μB": 1, "moment_on_the_guest_μB": 0.37, "highest_filled_orbital": {"eV": 0.5, "percent_on_the_guest": 28}, "lowest_empty_orbital": {"eV": 2.72, "percent_on_the_guest": 38}}, "+1": {"nearest_atoms_Å": {"O": [2.18, 2.2, 2.21, 2.21], "Sr": [2.56, 2.57]}, "largest_move_of_a_host_atom_Å": 0.62, "the_cell's_moment_μB": 0, "highest_filled_orbital": {"eV": 0.84, "percent_on_the_guest": 32}, "lowest_empty_orbital": {"eV": 3.84, "percent_on_the_guest": 1}}}}, "DD-RSH-CAM": {"moments_and_shares": "Hirshfeld's and Voronoi's, in our DFT code", "by_charge": {"+3": {"nearest_atoms_Å": {"O": [1.94, 1.94, 1.94, 1.94]}, "largest_move_of_a_host_atom_Å": 0.64, "the_cell's_moment_μB": 0, "highest_filled_orbital": {"eV": -0.27, "percent_on_the_guest": 0}, "lowest_empty_orbital": {"eV": 3.23, "percent_on_the_guest": 36}}, "+2": {"nearest_atoms_Å": {"O": [2.07, 2.07, 2.08, 2.08], "Sr": [2.58, 2.58]}, "largest_move_of_a_host_atom_Å": 0.63, "the_cell's_moment_μB": 1, "moment_on_the_guest_μB": 0.37, "highest_filled_orbital": {"eV": 0.29, "percent_on_the_guest": 24}, "lowest_empty_orbital": {"eV": 3.73, "percent_on_the_guest": 39}}, "+1": {"nearest_atoms_Å": {"O": [2.18, 2.2, 2.2, 2.21], "Sr": [2.56, 2.56]}, "largest_move_of_a_host_atom_Å": 0.61, "the_cell's_moment_μB": 0, "highest_filled_orbital": {"eV": 0.87, "percent_on_the_guest": 29}, "lowest_empty_orbital": {"eV": 4.78, "percent_on_the_guest": 1}}}}}, "structure": {"host": {"relaxed_in": "r²SCAN", "relaxed_by": "our DFT code", "cell": {"a": 3.907}, "sites": [["Sr", "1a", 0, 0, 0], ["Ti", "1b", 0.5, 0.5, 0.5], ["O", "3c", 0, 0.5, 0.5]], "starting_structure": "a measured one from the Crystallography Open Database"}, "defect_in_r²SCAN": {"supercell_vectors_Å": [[3.907, 7.813, 3.907], [3.907, 3.907, -7.813], [-3.907, 7.813, -3.907]], "the_16_nearest_atoms_from_the_guest_by_charge_Å": {"+3": [["O", -0.07, -0.01, 1.97], ["O", 0.07, 0.01, -1.97], ["O", -0.03, 1.97, -0.01], ["O", 0.04, -1.98, 0.01], ["Sr", -2.56, -0.03, -0.03], ["Sr", 2.57, 0.03, 0.04], ["Ti", -0.02, -2.04, -2.04], ["Ti", 0.04, 2.04, 2.04], ["Ti", 0.03, -2.05, 2.06], ["Ti", -0.01, 2.05, -2.06], ["O", -1.96, -1.84, -1.86], ["O", 1.97, 1.84, 1.87], ["O", 1.97, -1.87, 1.99], ["O", -1.97, 1.87, -1.99], ["O", 1.94, -1.98, -1.95], ["O", -1.93, 1.99, 1.96]], "+2": [["O", 0.05, 0.01, -2.09], ["O", -0.02, 2.09, -0.01], ["O", 0.02, -2.09, 0.01], ["O", -0.05, 0.0, 2.09], ["Sr", -2.55, -0.03, -0.04], ["Sr", 2.56, 0.03, 0.04], ["Ti", -0.02, -2.01, -2.01], ["Ti", 0.03, 2.01, 2.01], ["Ti", 0.02, -2.02, 2.03], ["Ti", -0.01, 2.03, -2.03], ["O", -1.97, -1.84, -1.87], ["O", 1.97, 1.84, 1.87], ["O", 1.97, -1.87, 1.97], ["O", -1.97, 1.87, -1.97], ["O", 1.93, -1.97, -1.94], ["O", -1.94, 1.98, 1.94]], "+1": [["O", -0.03, 2.19, -0.01], ["O", 0.04, -2.21, 0.0], ["O", -0.03, -0.03, 2.22], ["O", 0.03, -0.02, -2.22], ["Sr", -2.55, -0.05, -0.04], ["Sr", 2.55, 0.01, 0.03], ["Ti", 0.0, 1.98, -1.98], ["Ti", 0.03, 1.97, 2.0], ["Ti", 0.0, -1.99, -1.98], ["Ti", 0.02, -2.0, 1.99], ["O", 1.97, 1.83, 1.85], ["O", -1.97, -1.88, -1.86], ["O", 1.97, 1.95, -1.86], ["O", -1.93, 1.92, 1.93], ["O", -1.97, 1.85, -1.98], ["O", -1.97, -1.99, 1.85]]}}}, "notes": {"on all the methods": ["The perfect crystal gains by a distortion that a defect or a carrier set off in another calculation, so it is probably unstable at 0 K. These numbers count from the undistorted form, and a state whose cell has taken up that distortion comes out too low.", "Charges from +3 to −1 were calculated, in a supercell of 60 atoms whose images lie 9.6 Å apart. There, at one mean-value k-point, away from Γ, VASP relaxed 86 defect structures with PBEsol, and then, with r²SCAN, the best at each charge that the defect held. A relaxation stops, often at its first step in the second functional, once it is predicted to gain under 4 meV more in the first or 8 meV in the second (16 after its first step), and that gain is counted. One that runs out of steps may have up to 50 meV left. The size correction (after Kumagai and Oba) uses a static permittivity taken as over 200. In our DFT code's perturbation theory with r²SCAN a polar vibration is imaginary, at 91i cm⁻¹, so the crystal has no static permittivity of its own, and that vibration is taken as real and very soft. Of the structures in PBEsol, 72 began from random places, at charges of +3, +2 and +1. An earlier best structure at each such charge was also relaxed further in PBEsol, towards a tolerance of 0.2 meV. Where PBEsol left other forms near the best there, the lowest few were relaxed in r²SCAN too. That stage found no clearly lower state that is counted.", "No charge more positive than +3 was calculated, though it may reach one, so a level may be missing, and the formation energy too high.", "Only its likeliest places and some random ones were calculated, so a lower one may have been missed.", "A guest that takes a host atom's site, and leaves that atom between the others, can count as this defect too, but the search often misses such forms. The values aren't compared with those of the two as separate defects, which may cost less.", "Only the nearest neighbours are listed, so longer bonds may be left out.", "Every value leaves out spin–orbit coupling, which in r²SCAN narrows the host's gap by 0.02 eV (1%).", "The host was relaxed with its symmetry kept. On a coarser k-mesh that both codes took, VASP's gap with the supercell's PAW files differs from our DFT code's in HSE06 by −0.077 eV (−2.3%), and in DD-RSH-CAM by −0.089 eV (−2.1%). The conduction-band bottom is set by our DFT code's gap, so depths below it from VASP's cells would change by as much against VASP's own.", "DD-RSH-CAM's share of exact exchange comes from the electronic permittivity in r²SCAN, and wasn't made self-consistent. Fitted to the screening in the random-phase approximation on r²SCAN's bands, its inverse range is 1.43 Å⁻¹.", "The search can still miss a lower structure. In 91 settled defects of a random sample, twelve further random starting structures at each charge that they held lowered the least energy at some Fermi level by over 0.1 eV in 11, in r²SCAN's first supercell. The median of those falls was 0.4 eV (17% of the gap), and the largest 1.9 eV. Counting unstable charges too, 27 of 424 states fell by over 0.1 eV. This record's search had one more round than was tested there, and how often that still misses a structure wasn't measured.", "To scale any error here, 0.1 eV is 3% of this crystal's gap in HSE06. The tests and other runs of ours that the methods' notes cite mostly used earlier builds of the programs."], "on r²SCAN": ["Aligned by the mean electrostatic potential, HSE06's valence-band top lies 0.70 eV below r²SCAN's, and its conduction-band bottom 0.39 eV above r²SCAN's, whose gap is 2.24 eV with the supercell's settings. Unless it is said below, a deep level stays put while those edges move, so its depth changes by that edge's shift.", "With r²SCAN, VASP also relaxed the states that are stable or nearly so in a larger supercell, of 130 atoms whose images lie 12.4 Å apart, and corrected them likewise. That changed their energies by −0.04 eV at +3, −0.05 eV at +2 and −0.08 eV at +1. The results include those changes, while the structures and the relaxation that follows a capture are the first cell's. Any other charge takes the change of the nearest one that was repeated. Counting from the valence-band top, the first cell alone gave (+3/+2) at 1.35 eV; (+2/+1) at 1.73 eV; (+1/0) not settled.", "The level (+1/0) isn't settled: at a charge of 0, its electron might trap itself in so polar a crystal, and no distortion that would trap it was calculated. It isn't known whether the defect can turn negative.", "At a charge of +1, it has 4 O at 2.19 to 2.22 Å and 2 Sr at 2.55 Å. At a charge of +2, with one unpaired electron and 87% of the atoms' spin on one Ag and four O, it has 4 O at 2.09 Å and 1 Sr at 2.55 Å. At a charge of +3, it has 4 O at 1.98 Å.", "At a charge of +1 the defect can capture a hole from the valence-band top, which frees 1.70 eV. The atoms then move, by 1.6 amu^½ Å in mass-weighted distance, and give 0.86 eV to phonons, so the emission peaks at 0.84 eV. Of that relaxation, 0.30 eV is the correction for the cell's size, mostly for the ions' polarisation beyond it. The motion and its forces are only those within the cell. The two states' parabolas cross 0.20 eV up, which is the classical barrier to capture without light. Any error in HSE06's gap passes into these energies. With the atoms held, the captured hole's level lies near its band as the supercell's own run has that, which needn't be at the edge from which these energies count. So it may be mixed with that band's states, which would weaken the forces, and the phonons' energy, the Huang–Rhys factor and any emission's width aren't settled. This isn't the light of a transition within Ag's own d or f shells, which wasn't calculated. The hole is taken from its band's edge, though by this method it first traps itself in this crystal, by perhaps 0.15 eV, which would lower the zero-phonon line by as much. In our tests of an earlier version of this method in GaN, emission peaks were 0.15 to 0.9 eV too low, or 4 to 26% of its gap.", "Where Ag has a partly filled d or f shell, its levels are less sure, since r²SCAN misplaces such a shell.", "These further numbers aren't settled. With a calculated band mass of 0.89 free-electron masses, a hydrogen-like model would bind the electron at a charge of 0 by under 0.01 eV.", "These numbers aren't settled, and are only for information. With the Fermi level at the valence-band top, the formation energy came out at 6.50 eV or less at a charge of 0. A bound isn't a run's energy, but that of the next charge with a weakly bound carrier added.", "In such a compound of Ti, HSE06's gap may be too wide as well as too narrow, and the levels' depths err with it. The edges' error also passes into the formation energies of charged states, and of those with a shallow or localised carrier.", "The chemical potentials rest on energies at 0 K in r²SCAN, by our DFT code, of the elements, the host and any competing phases, each relaxed within its symmetry and searched for lower magnetic states in small cells. Those phases were picked from lists of known and predicted crystals by earlier calculations and learned potentials' estimates, so one may have been missed. Unmeasured cells that seem to be only the host with a little of the guest weren't counted."], "on HSE06": ["Our DFT code then relaxed the perfect cell and three of the defect's structures in HSE06, on the same lattice. The perfect cell's atoms hardly moved. The valence-band top is the perfect cell's highest level, moved by HSE06's step from its k-point to the true top, and the gap of 3.3 eV is HSE06's by our DFT code.", "At each structure's end our DFT code searched for a lower electronic state, with the net spin free. The atoms were held in that search, so it can miss a state that is lower only once they have moved. For the states that count it found none more than 0.03 eV lower.", "With r²SCAN, VASP also relaxed the states that are stable or nearly so in a larger supercell, of 130 atoms whose images lie 12.4 Å apart, and corrected them likewise. That changed their energies by −0.04 eV at +3, −0.05 eV at +2 and −0.08 eV at +1. HSE06 wasn't run in that cell, and its energies at those charges are given the same changes. Any other charge takes the change of the nearest one that was repeated.", "As the Fermi level rises through the gap, the defect's charge goes from +3 to +2, then +1, then 0. (+3/+2) lies 1.27 eV above the valence-band top and 2.06 eV below the conduction-band bottom. (+2/+1) lies 1.63 eV above the valence-band top and 1.70 eV below the conduction-band bottom. (+1/0) isn't settled: at a charge of 0, its electron might trap itself in so polar a crystal, and no distortion that would trap it was calculated. It isn't known whether the defect can turn negative.", "Counting from the valence-band top, the study from r²SCAN's energies, in the same gap, has (+3/+2) at 1.34 eV; (+2/+1) at 1.70 eV; (+1/0) not settled.", "At a charge of +1, it has 4 O at 2.18 to 2.21 Å and 2 Sr at 2.56 Å. At a charge of +2, with one unpaired electron and 90% of the atoms' spin on one Ag and four O, it has 4 O at 2.08 Å. At a charge of +3, it has 4 O at 1.96 Å.", "The defect's own relaxation in HSE06 gained 0.07 eV at +3, 0.04 eV at +2 and 0.03 eV at +1.", "At a charge of +2 the defect can capture an electron from the conduction-band bottom, which frees 1.70 eV. The atoms then move, by 1.7 amu^½ Å in mass-weighted distance, and give 1.28 eV to phonons, so the emission peaks at 0.42 eV. Of that relaxation, 0.39 eV is the correction for the cell's size, mostly for the ions' polarisation beyond it. The motion and its forces are only those within the cell. By the forces that set off that motion, the phonons' mean energy is 72 meV, and so the Huang–Rhys factor is 18. That makes the band 0.72 eV wide at half its height in the cold, and 0.76 eV at 300 K. The two states' parabolas cross 0.03 eV up, which is the classical barrier to capture without light. Any error in HSE06's gap passes into these energies. Stiff modes rule the phonons' mean energy, so the Huang–Rhys factor is a lower bound. This isn't the light of a transition within Ag's own d or f shells, which wasn't calculated. By these energies so much of what the capture frees goes to phonons that it would hardly give light, so its peak and width are only for information. This hybrid's light, as it's calculated here, wasn't checked against measurement.", "Where Ag has a partly filled d or f shell, its levels are less sure, since its starting structures and spins come from semilocal functionals, and a hybrid too can misplace such a shell.", "In such a compound of Ti, HSE06's gap may be too wide as well as too narrow, and the levels' depths err with it."], "on DD-RSH-CAM": ["Our DFT code then relaxed the perfect cell and three of the defect's structures in DD-RSH-CAM, on the same lattice. The perfect cell's atoms hardly moved. The valence-band top is the perfect cell's highest level, moved by DD-RSH-CAM's step from its k-point to the true top, and the gap of 4.3 eV is DD-RSH-CAM's by our DFT code. DD-RSH-CAM's share of exact exchange falls from 100% at short range to 18% at long range, which is the inverse of the crystal's electronic permittivity, and is half way between at 0.3 Å. Where a band edge is made of d levels whose shell isn't full, DD-RSH-CAM's gap can be far too wide: by 1 to 3 eV in the monoxides from MnO to NiO (Liu et al., 2020, J. Phys.: Condens. Matter 32, 015502). In our tests it is 0.7 eV too wide in TiO₂, whose shell is empty, and in LiCoO₂, whose cobalt has no moment, it is 6.5 eV where HSE06 gives 4.2.", "At each structure's end our DFT code searched for a lower electronic state, with the net spin free. The atoms were held in that search, so it can miss a state that is lower only once they have moved. For the states that count it found none more than 0.03 eV lower.", "With r²SCAN, VASP also relaxed the states that are stable or nearly so in a larger supercell, of 130 atoms whose images lie 12.4 Å apart, and corrected them likewise. That changed their energies by −0.04 eV at +3, −0.05 eV at +2 and −0.08 eV at +1. DD-RSH-CAM wasn't run in that cell, and its energies at those charges are given the same changes. Any other charge takes the change of the nearest one that was repeated.", "As the Fermi level rises through the gap, the defect's charge goes from +3 to +2, then +1, then 0. (+3/+2) lies 1.46 eV above the valence-band top and 2.81 eV below the conduction-band bottom. (+2/+1) lies 2.11 eV above the valence-band top and 2.16 eV below the conduction-band bottom. (+1/0) isn't settled: at a charge of 0, its electron might trap itself in so polar a crystal, and no distortion that would trap it was calculated. It isn't known whether the defect can turn negative.", "Counting from the valence-band top, the study from r²SCAN's energies, in HSE06's gap of 3.3 eV, has (+3/+2) at 1.34 eV; (+2/+1) at 1.70 eV; (+1/0) not settled. That puts (+3/+2) 1.99 eV and (+2/+1) 1.63 eV below HSE06's conduction-band bottom.", "At a charge of +1, it has 4 O at 2.18 to 2.21 Å and 2 Sr at 2.56 Å. At a charge of +2, with one unpaired electron and 89% of the atoms' spin on one Ag and four O, it has 4 O at 2.07 Å. At a charge of +3, it has 4 O at 1.94 Å.", "The defect's own relaxation in DD-RSH-CAM gained 0.12 eV at +3, 0.09 eV at +2 and 0.07 eV at +1.", "At a charge of +2 the defect can capture an electron from the conduction-band bottom, which frees 2.16 eV. The atoms then move, by 1.5 amu^½ Å in mass-weighted distance, and give 1.33 eV to phonons, so the emission peaks at 0.83 eV. Of that relaxation, 0.41 eV is the correction for the cell's size, mostly for the ions' polarisation beyond it. The motion and its forces are only those within the cell. By the forces that set off that motion, the phonons' mean energy is 75 meV, and so the Huang–Rhys factor is 18. That makes the band 0.74 eV wide at half its height in the cold, and 0.79 eV at 300 K. The two states' parabolas cross 0.13 eV up, which is the classical barrier to capture without light. Any error in DD-RSH-CAM's gap passes into these energies. Stiff modes rule the phonons' mean energy, so the Huang–Rhys factor is a lower bound. This isn't the light of a transition within Ag's own d or f shells, which wasn't calculated. This hybrid's light, as it's calculated here, wasn't checked against measurement.", "Where Ag has a partly filled d or f shell, its levels are less sure, since its starting structures and spins come from semilocal functionals, and a hybrid too can misplace such a shell."]}, "run_times": ["HSE06 single point, with a search for lower states, in our DFT code, 2 runs (60 to 61 atoms): 109 to 207 s each on 8 vCPUs (AMD EPYC).", "HSE06 relaxation, with a search for lower states, in our DFT code, 4 runs (60 to 61 atoms): 83 to 1,172 s each on 8 vCPUs (AMD EPYC, Intel Xeon).", "HSE06 band edges of the host in our DFT code (5 atoms): 6 s on 16 vCPUs (AMD EPYC).", "DD-RSH-CAM single point, with a search for lower states, in our DFT code, 2 runs (60 to 61 atoms): 121 to 386 s each on 8 vCPUs (AMD EPYC).", "DD-RSH-CAM relaxation, with a search for lower states, in our DFT code, 4 runs (60 to 61 atoms): 120 to 999 s each on 8 vCPUs (AMD EPYC).", "DD-RSH-CAM band edges of the host in our DFT code (5 atoms): 7 s on 16 vCPUs (AMD EPYC).", "HSE06 single point of a reference in our DFT code (1 atoms): 16 s on 8 vCPUs (AMD EPYC).", "r²SCAN single point, with a search for lower states, in our DFT code, 4 runs (60 to 61 atoms): 39 to 48 s each on 8 vCPUs (AMD EPYC).", "r²SCAN single point of a reference in our DFT code (1 atoms): 4 s on 8 vCPUs (AMD EPYC).", "G₀W₀ of the host in our DFT code (5 atoms): 16 s on 16 vCPUs (Intel Xeon).", "G₀W₀ of a doped supercell in our DFT code, 2 runs (61 atoms): 136 to 150 s each on 16 vCPUs (Intel Xeon)."]}